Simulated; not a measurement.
{"kind": "the pinning of a ferroelectric domain wall by a point defect", "material": "AlN", "phase": "wurtzite (P6₃mc), whose non-polar parent has flat hexagonal layers. That phase is assumed, and needn't be the stable one, nor switch in practice", "condition": "on its own relaxed lattice", "wall": "180° wall on (21-30), an IDB* with a kink every 2½ cells, whose step moves those kinks", "defect": "a vacancy of N, with a charge of +1", "site": "at (0.667, 0.333, 0) of the non-polar parent's cell", "method": "Plane-wave PAW DFT at 0 K, with no applied field and no zero-point energy, in our DFT code, whose builds are named with the runs below. The main method is r²SCAN+rVV10, on whose forces the structures were relaxed. The periodic cell has 216 sites and two walls, and is 27 Å long. Its vectors are held at the clean cell's, midway through a step. The defect repeats every 8.2 Å along the wall, one to 82 Å², and every energy is for that area. A uniform background balances its charge, with no correction. Its images make a charged sheet, whose field can attract a wall that is more polarisable than a domain. One wall was put at 8 places, 1.0 Å apart. At each, the defect began on its own site, wherever the switching had carried that, and its diffusion wasn't searched. Deep in a domain the defect lies 8.5 Å or more from either wall. Each time DFT relaxed it, the learned potential PET-MAD then relaxed 11 shaken copies, and DFT tried the lowest other forms that it found, and those from the wall's other places, if any. A wall's stated distance leaves out any slide or lean of under a fifth of a step. At its lowest place, the host's moves and any empty site count from a clean cell whose wall lies only about there, which can shift them by 0.1 Å or more. A climbing elastic band joins each place to the next. It began on the clean wall's path, and on another too where PET-MAD found a lower one from other orders of the moving rows. The values in r²SCAN, PBEsol, LDA and HSE06 are single points on the main method's structures, stretched to each one's own lattice, which tend to agree better than separate relaxations would. Our DFT code's energies are on a shifted 2×2×1 k-mesh, at a cutoff of 540 eV (510 in HSE06). Its search for lower electronic states was on for each of those points. They began as closed shells, and all of the main method's were also tested with spin.", "numerical_checks": "For 55 cases in AlN, GaN and ZnO, a cell of 1.5 or 2 times the area, with longer columns, changed 54 bindings by 0.012 eV on average (7% of their mean size, and 0.15 eV at most, though some under 0.04 eV rose by half or more), and one by 0.22 eV, or 46% (GaN's N vacancy with a charge of +3, which took another form in the wider cell). But the barrier through the defect, less the clean wall's, fell in 46 of the 47 that have one, on average by about 100% of its mean size, and in nine enough to change its sign. For three defects in PbTiO₃, at 2.25 times the area, those two changes were 27% and 87%. For six at HfO₂'s Pbca wall, at twice the area, they were 7% and 104%, and for a charged vacancy the second changed sign. At another of HfO₂'s (010) walls three bindings fell by 8 to 38%, most for a charged vacancy that had held the wall partway through a step. So barriers, and such bindings, hold only for the cell that is named. Other walls of fluorites, and the niobates, hadn't been compared so. In 16 cases VASP's bindings on the same structures differed by 4% on average. Three times as many shaken copies changed none of 15 defects in AlN, HfO₂ and PbTiO₃ by over 1 meV, but shakes can miss a lower form altogether. Only fluorites can have had such starts, and the method says if they did. ", "series": ["The 180° wall on (21-30), an IDB* with a kink every 2½ cells, whose step moves those kinks, in AlN, on its own relaxed lattice, with a defect at (0.667, 0.333, 0) of the non-polar parent's cell, in a supercell of 216 sites, changing the defect", "The 180° wall on (21-30), an IDB* with a kink every 2½ cells, whose step moves those kinks, in AlN, with a vacancy of N, with a charge of +1, at (0.667, 0.333, 0) of the non-polar parent's cell, changing the biaxial strain", "The 180° wall on (21-30), an IDB* with a kink every 2½ cells, whose step moves those kinks, in AlN, with a vacancy of N, with a charge of +1, at (0.667, 0.333, 0) of the non-polar parent's cell, changing the cell's width"], "lab_check": "No measured barrier or binding energy was found, nor any directly measured wall energy, so those are unchecked. The main method met five of six marks on walls' structure and gap, which were set beforehand. At GaN's (10-10) wall one domain's Ga layers lie 7.5 pm along c from the other's N layers, against a measured 8 ± 1 (7% less), and the wall expands by 4.7 pm, against 0 ± 4, which is the miss (1.7% of the planes' spacing; Labat et al., doi:10.1021/acsnano.5b03857). That plane is lower than (11-20), as is seen. The gap there is unchanged within 0.4%, where luminescence suggests a fall of 0.55% (arXiv:1607.04036). That met its mark only barely, so small changes of a gap shouldn't be trusted. In GaN with 31% Sc, the steps between facing columns are 2% larger for the metals, and 15% smaller for N, than those imaged in a film that its authors modelled at that share (arXiv:2312.08645).", "frame": "The wall lies in the xy plane, with the domain A above it and B below, and a step moves it upwards, so that B grows. From the non-polar parent, A's cations are shifted against its anions towards +x, and B's towards −x, and at a 90° wall both towards +z as well. A row is a line of atoms along x.", "meanings": "The binding energy is how far the lowest of the wall's places lies below the defect deep in the domain that it prefers. It's about zero or negative for a defect that repels the wall. The highest climb is the largest rise from any place to a later one as the wall passes, where steps beyond those calculated are taken to have the clean barrier.", "binding_energy_eV": {"r²SCAN+rVV10": 0.23, "r²SCAN": 0.224, "PBEsol": 0.206, "LDA": 0.215, "HSE06": 0.216}, "energy_deep_in_B_less_that_deep_in_A_eV": {"r²SCAN+rVV10": 0.0, "r²SCAN": 0.0, "PBEsol": 0.0, "LDA": 0.0, "HSE06": 0.0}, "clean_wall's_barrier_eV": {"r²SCAN+rVV10": 1.025, "r²SCAN": 1.027, "PBEsol": 0.94, "LDA": 0.976, "HSE06": 1.011}, "barrier_of_the_step_through_the_defect_upwards_and_downwards_eV": {"r²SCAN+rVV10": [0.628, 0.627], "r²SCAN": [0.648, 0.647], "PBEsol": [0.55, 0.549], "LDA": [0.559, 0.558], "HSE06": [0.618, 0.616]}, "highest_climb_to_pass_the_defect_upwards_and_downwards_eV": {"r²SCAN+rVV10": [1.257, 1.291], "r²SCAN": [1.252, 1.29], "PBEsol": [1.15, 1.176], "LDA": [1.196, 1.221], "HSE06": [1.228, 1.268]}, "agreement": "The methods agree on the sign of the defect's binding energy to the wall, and span 10% of the largest value. The methods agree on the sign of the barrier of the step through the defect, as the mean of its two directions, less the clean wall's, and span 9% of the largest value. The methods agree on the sign of the highest climb to pass the defect, in the harder direction, less the clean wall's barrier, and span 11% of the largest value.", "as_the_wall_passes": {"states": ["defect deep in A", "wall 3.7 Å below the defect", "top of band 1", "wall 2.7 Å below the defect", "top of band 2", "wall 1.7 Å below the defect", "top of band 3", "wall 0.7 Å below the defect", "top of band 4", "wall 0.3 Å above the defect", "top of band 5", "wall 1.4 Å above the defect", "top of band 6", "wall 2.4 Å above the defect", "top of band 7", "wall 3.4 Å above the defect", "defect deep in B"], "energies_eV": {"r²SCAN+rVV10": [0.0, 0.0, 1.06, 0.026, 1.048, 0.012, 0.856, -0.227, 0.401, -0.226, 0.806, -0.23, 0.849, 0.017, 1.027, -0.021, 0.0], "r²SCAN": [0.0, -0.001, 1.066, 0.029, 1.057, 0.017, 0.866, -0.219, 0.429, -0.219, 0.814, -0.224, 0.858, 0.019, 1.028, -0.022, 0.0], "PBEsol": [0.0, 0.0, 0.97, 0.021, 0.954, 0.005, 0.777, -0.205, 0.345, -0.204, 0.745, -0.206, 0.774, 0.013, 0.944, -0.017, 0.0], "LDA": [0.0, 0.0, 1.006, 0.021, 0.989, 0.004, 0.807, -0.214, 0.345, -0.213, 0.773, -0.215, 0.805, 0.013, 0.981, -0.017, 0.0], "HSE06": [0.0, -0.001, 1.052, 0.031, 1.045, 0.022, 0.863, -0.208, 0.41, -0.206, 0.806, -0.216, 0.852, 0.021, 1.012, -0.022, 0.0]}}, "in_r²SCAN+rVV10": {"clean_wall_energy_mJ_per_m2": 292, "single_domain": {"lattice_Å": {"a": 3.104, "c": 4.973}, "change_of_polarisation_as_the_wall_passes_by_Berry_phases_µC_per_cm2": 269.7}, "deep_in_A": {"a vacancy of N": {"distances_of_the_nearest_counter_ions_from_the_empty_site_Å": [1.93, 1.94, 1.94, 1.97, 3.09]}, "furthest_move_of_a_host_atom": "Al, by 0.07 Å"}, "deep_in_B": {"a vacancy of N": {"distances_of_the_nearest_counter_ions_from_the_empty_site_Å": [1.93, 1.94, 1.94, 1.97, 3.09]}, "furthest_move_of_a_host_atom": "Al, by 0.07 Å"}, "at_the_lowest_of_the_wall's_places": {"a vacancy of N": {"distances_of_the_nearest_counter_ions_from_the_empty_site_Å": [1.87, 1.88, 1.89, 2.12, 3.08]}, "furthest_move_of_a_host_atom": "Al, by 0.20 Å"}}, "from_the_last_filled_level_to_the_first_empty_one_on_the_k-mesh_deep_in_A_deep_in_B_and_at_the_lowest_place_eV": {"about": "The charged sheet bends the bands across this cell, which can narrow these by 1 eV or more, and in a squat cell its images can widen them. So they're neither the crystal's gap nor a lone defect's level.", "r²SCAN+rVV10": [4.03, 4.03, 4.0], "HSE06": [4.66, 4.66, 4.58], "with_the_walls_and_no_defect": {"r²SCAN+rVV10": 5.59, "HSE06": 6.35}}, "structure_in_r²SCAN+rVV10": {"about": "The atoms within 3.9 Å of the defect at the lowest of the wall's places, in Å from it.", "atoms": ["Al -0.584 -1.746 -0.307", "Al -0.582 1.191 -1.337", "Al 0.101 0.611 1.788", "Al 2.117 0.005 0.008", "N 1.990 0.589 1.746", "N -2.463 -1.732 -0.308", "N -2.464 1.179 -1.316", "N 0.016 0.591 -3.001", "N 0.014 -2.325 -1.989", "N 2.501 -1.759 -0.313", "N 2.498 1.193 -1.336", "N 0.006 -2.905 1.017", "Al -3.080 0.003 -0.004", "N 0.018 2.927 -0.979", "N -0.467 2.336 2.095", "N -0.487 -0.574 3.088", "N -2.960 0.600 1.766", "Al -0.578 -1.166 -3.369", "Al 1.912 -2.339 -2.022", "Al 1.914 0.593 -3.039", "Al 1.909 2.951 -0.989", "Al 0.099 -2.328 2.814", "Al 1.921 -2.939 1.028", "Al -0.573 3.566 0.681"]}, "run_times": ["r²SCAN+rVV10 relaxation of the unit cell in our DFT code, with starts or steps proposed by the learned potential PET-MAD, and its Berry phases (4 atoms): 26 s on 8 vCPUs (AMD EPYC).", "r²SCAN+rVV10 relaxations and elastic bands of a clean wall in our DFT code, with starts or steps proposed by the learned potential PET-MAD (108 atoms): 710 s on 8 vCPUs (AMD EPYC).", "r²SCAN+rVV10 single points in our DFT code, with a search for lower electronic states, 2 runs (108 to 216 atoms): 142 to 404 s each on 8 vCPUs (AMD EPYC).", "r²SCAN+rVV10 relaxations and elastic bands of the clean wall in the defect's cell, in our DFT code, with starts or steps proposed by the learned potential PET-MAD (216 atoms): 2,170 s on 16 vCPUs (AMD EPYC).", "r²SCAN+rVV10 relaxations of the defect with the wall at one place, in our DFT code, with starts or steps proposed by the learned potential PET-MAD, 10 runs (215 atoms): 110 to 187 s each on 8 vCPUs (AMD EPYC).", "r²SCAN+rVV10 relaxations in our DFT code, where the defect's forms at the wall's places differed, from each other's: 8 s on 8 vCPUs (AMD EPYC).", "r²SCAN+rVV10 elastic bands of one step of the wall, in our DFT code, with starts or steps proposed by the learned potential PET-MAD, 7 runs (215 atoms): 644 to 1,361 s each on 8 vCPUs (AMD EPYC).", "r²SCAN relaxation of the unit cell in our DFT code, with starts or steps proposed by the learned potential PET-MAD, and its Berry phases (4 atoms): 22 s on 8 vCPUs (AMD EPYC).", "r²SCAN single points in our DFT code, with a search for lower electronic states, 2 runs (215 to 216 atoms): 356 to 551 s each on 8 vCPUs (AMD EPYC).", "PBEsol relaxation of the unit cell in our DFT code, with starts or steps proposed by the learned potential PET-MAD, and its Berry phases (4 atoms): 20 s on 8 vCPUs (AMD EPYC).", "PBEsol single points in our DFT code, with a search for lower electronic states, 2 runs (215 to 216 atoms): 223 to 423 s each on 8 vCPUs (AMD EPYC).", "LDA relaxation of the unit cell in our DFT code, with starts or steps proposed by the learned potential PET-MAD, and its Berry phases (4 atoms): 17 s on 8 vCPUs (AMD EPYC).", "LDA single points in our DFT code, with a search for lower electronic states, 2 runs (215 to 216 atoms): 212 to 405 s each on 8 vCPUs (AMD EPYC).", "HSE06 relaxation of the unit cell in our DFT code, with starts or steps proposed by the learned potential PET-MAD (4 atoms): 19 s on 8 vCPUs (AMD EPYC).", "HSE06 single points in our DFT code, with a search for lower electronic states, 2 runs (215 to 216 atoms): 95 to 162 s each on one H200.", "r²SCAN+rVV10 single points in our DFT code, with a search for lower electronic states (215 atoms): 1,362 s on 16 vCPUs (AMD EPYC)."]}